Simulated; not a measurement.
{"formula": "AgInS2", "space_group": "Pna2_1", "property": "point defect", "of": {"defect": "interstitial S"}, "method": {"name": "DD-RSH-CAM supercell at one k-point, with the atoms held where r²SCAN left them after a search in PBEsol, and corrected for its size", "program": "VASP 6.6.1, with our DFT code for the band gap and the permittivities, and pydefect 0.10.1 for the correction", "known_error": "This sort of defect wasn't checked systematically, but donors' levels deeper than 0.1 eV were 0.4 eV from measured ones on average, and anion vacancies' 0.2 eV."}, "notes": ["Charges from +2 to −2 were calculated, in a supercell of 48 atoms whose images lie 9.8 Å apart. There, at one mean-value k-point, away from Γ, VASP relaxed 17 defect structures with PBEsol, and then, with r²SCAN, the best at each charge that the defect held. A relaxation stops, often at its first step in the second functional, once it is predicted to gain under 4 meV more in the first or 8 meV in the second, and that gain is counted. One that runs out of steps may have up to 50 meV left. The size correction (after Kumagai and Oba) uses a static permittivity of 9.1 to 9.7 by axis.", "Each charge's spin was chosen in PBEsol, at a k-point that splits degenerate levels, so a higher one may be the true one. Only its likeliest places were calculated, so a lower one may have been missed. Only the nearest neighbours are listed, so longer bonds may be left out.", "The remaining notes are on the crystal's structure and ground state.", "r²SCAN puts Cu's and Ag's filled d levels too high, so such a compound's gap is typically 0.6 to 1.1 eV too narrow, and can close."], "caution": "Some of these results are doubtful; see the notes after them.", "structure": {"cell": {"a": 7.049, "b": 8.297, "c": 6.744}, "sites": [["Ag", "4a", 0.0883, 0.124, 0], ["In", "4a", 0.0771, 0.6258, -0.0046], ["S", "4a", 0.0719, 0.6217, 0.3637], ["S", "4a", 0.0892, 0.1285, 0.3786]], "relaxed_in": "r²SCAN", "starting_structure": "a measured one from the Crystallography Open Database"}, "values": {"host_band_gap_eV": 2.11, "stable_charges": [1, 0], "transition_levels": [{"charges": "+1/0", "above_valence_band_eV": 0.6, "below_conduction_band_eV": 1.52}]}, "ground_state": {"method": "r²SCAN", "program": "our DFT code", "energy_above_hull_meV_per_atom": 0, "magnetic_order": "none"}, "notes_on_the_results": {"notes": ["VASP then ran DD-RSH-CAM on five of the defect's structures and on the perfect cell, with the atoms held. Those are the states that were stable in r²SCAN or might become so, and the hybrid hasn't tested any other charge. The valence-band top is the perfect cell's highest level, moved by r²SCAN's step from its k-point to the true top, and the gap of 2.1 eV is DD-RSH-CAM's by our DFT code. DD-RSH-CAM's share of exact exchange falls from 100% at short range to 16% at long range, which is the inverse of the crystal's electronic permittivity, and is half way between at 0.4 Å.", "As the Fermi level rises through the gap, the defect's charge goes from +1 to 0. (+1/0) lies 0.60 eV above the valence-band top and 1.52 eV below the conduction-band bottom. No negative state was found to be stable in the gap (though the crossing (0/−2) lies only 0.17 eV inside the conduction band).", "Counting from the valence-band top, the study from r²SCAN's energies, in HSE06's gap of 1.6 eV, has (+1/0) at 0.45 eV. That puts (+1/0) 1.15 eV below HSE06's conduction-band bottom.", "At a charge of 0, it has 1 S at 2.05 Å and 1 In at 2.47 Å, and one S atom has moved 1.0 Å away from it. At a charge of +1, with one unpaired electron and 77% of the atoms' spin on two S and one Ag, it has 1 S at 2.05 Å, and one S atom has moved 0.9 Å away from it.", "At a charge of +2, DD-RSH-CAM leaves a force of 1.0 eV/Å, net of any in the perfect cell, on an atom of a localised state that misses being stable by 0.42 eV, so that state might gain up to some tenths of an eV by relaxing.", "Another form of this crystal is 1 meV per atom lower, so this one may be unstable to a distortion that this supercell can't hold."]}, "run_times": {"this_property": ["Our DFT code, r²SCAN DFPT permittivity and Born charges with their ground state (16 atoms, 72 k-points, 294-point k-mesh for the density and further k-points of its own for the field's response): 2.6 min on 16 vCPUs (AMD EPYC).", "Our DFT code, RPA@r²SCAN dielectric matrix at one q-point with its ground state (16 atoms, 2 k-points, 1,645 empty bands, 150 eV screening cutoff): 31 s on 16 vCPUs (AMD EPYC).", "Our DFT code, DD-RSH-CAM single point (16 atoms, 54 k-points): 4.2 min on 16 vCPUs (AMD EPYC).", "Our DFT code, r²SCAN single point (16 atoms, 36 k-points): 14 s on 4 vCPUs (AMD EPYC).", "Our DFT code, HSE06 single point (16 atoms, 54 k-points): 3.7 min on 16 vCPUs (AMD EPYC).", "Our DFT code, r²SCAN single point with band energies (16 atoms, 54 k-points, bands at 4 k-points): 22 s on 4 vCPUs (AMD EPYC).", "Our DFT code, r²SCAN DFPT Γ-point phonons, permittivity and Born charges with their ground state (16 atoms, 72 k-points, 294-point k-mesh for the density and further k-points of its own for the field's response): 3.9 min on 16 vCPUs (AMD EPYC).", "pydefect, finite-size charge corrections, 19 runs: 1 to 3 s each on 4 vCPUs, summing to 39 s.", "Its runs, timed or not, include those on the perfect crystal, and the semilocal search for the defect's structures."]}}